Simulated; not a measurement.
{"formula": "ScIn(BO3)2", "space_group": "R-3", "property": "point defect", "of": {"defect": "Be on B's site"}, "method": {"name": "HSE06 supercell at one k-point, with the atoms held where r²SCAN left them after a search in PBEsol, and corrected for its size", "program": "VASP 6.6.1, with our DFT code for the band gap and the permittivities, and pydefect 0.10.1 for the correction", "known_error": "Only two deep acceptors' levels were checked, which were 0.06 and 0.13 eV deeper than measured; it binds localised holes less deeply than our study in r²SCAN, by up to 2 eV in the widest gaps."}, "notes": ["Charges from +1 to −1 were calculated, in a supercell of 80 atoms whose images lie 9.6 Å apart. There, at one mean-value k-point, away from Γ, VASP relaxed nine defect structures with PBEsol, and then, with r²SCAN, the best at each charge that the defect held. A relaxation stops, often at its first step in the second functional, once it is predicted to gain under 4 meV more in the first or 8 meV in the second, and that gain is counted. One that runs out of steps may have up to 50 meV left. The size correction (after Kumagai and Oba) uses a static permittivity of 10.4 to 10.9 by axis.", "This Be has no valence electron left to give once the defect's charge is −1, so at +1 the further holes are on the host's atoms. Only the nearest neighbours are listed, so longer bonds may be left out.", "The remaining notes are on the crystal's structure and ground state.", "The gap in r²SCAN is typically 20 to 30% too narrow, by our tests."], "caution": "Some of these results are doubtful; see the notes after them.", "structure": {"cell": {"a": 4.804, "c": 15.387}, "sites": [["Sc", "3a", 0, 0, 0], ["In", "3b", 0, 0, 0.5], ["B", "6c", 0, 0, 0.2503], ["O", "18f", 0.0084, 0.2907, 0.7493]], "relaxed_in": "r²SCAN", "starting_structure": "a calculated one, made by putting other elements into a structure from the Materials Project or the Crystallography Open Database and relaxing it with the learned potential PET-OMat"}, "values": {"host_band_gap_eV": 5.97, "stable_charges": [1, 0, -1], "further_charges_may_be_stable": true, "transition_levels": [{"charges": "+1/0", "above_valence_band_eV": 0.23, "below_conduction_band_eV": 5.75}, {"charges": "0/-1", "above_valence_band_eV": 0.95, "below_conduction_band_eV": 5.02}]}, "ground_state": {"method": "r²SCAN", "program": "our DFT code", "energy_above_hull_meV_per_atom": 0, "magnetic_order": "none"}, "notes_on_the_results": {"notes": ["VASP then ran HSE06 on four of the defect's structures and on the perfect cell, with the atoms held. Those are the states that were stable in r²SCAN or might become so, and the hybrid hasn't tested any other charge. The valence-band top is the perfect cell's highest level, moved by r²SCAN's step from its k-point to the true top, and the gap of 6.0 eV is HSE06's by our DFT code.", "As the Fermi level rises through the gap, the defect's charge goes from +1 to 0, then −1. (+1/0) lies 0.23 eV above the valence-band top and 5.75 eV below the conduction-band bottom. (0/−1) lies 0.95 eV above the valence-band top and 5.02 eV below the conduction-band bottom.", "Counting from the valence-band top, the study from r²SCAN's energies, in the same gap, has (0/−1) at 1.46 eV. That study's energy at a charge of 0 isn't plain r²SCAN's, whose self-interaction tends to spread a carrier. The trapped hole's energy is taken from its orbital, as calculated in the same structure without that carrier.", "At a charge of −1, it has 3 O at 1.52 Å, where B had 3 O at 1.38 Å. At a charge of 0, with one unpaired electron and 77% of the atoms' spin on one O, it has 3 O at 1.49 to 1.58 Å, where B had 3 O at 1.38 Å. At a charge of +1, it has 3 O at 1.40 to 1.53 Å, where B had 3 O at 1.38 Å, and lies 0.4 Å off the site, and two O have formed a bond of 1.56 Å.", "At a charge of +1, HSE06 leaves a force of 0.8 eV/Å, net of any in the perfect cell, on an atom, so that state might gain up to some tenths of an eV by relaxing. With self-interaction taken out, the study in r²SCAN traps a hole 1.46 eV from the valence-band top, at a charge of 0. Methods can differ by half an eV or more on such a carrier, even on one structure.", "No starting structure put a second hole into the first one's distortion, so a state with two may lie lower than any here, which would deepen its level or add one.", "In the study in r²SCAN, the last hole at a charge of +1 is bound hardly more deeply, if at all, than one that traps itself in the perfect crystal, which gains 0.54 eV with its self-interaction avoided. So it may belong or pass to the host, and that charge may not be stable. HSE06 often makes so wide a gap too narrow, by a few tenths of an eV or, in the widest, by over 2 eV, so levels may lie further from one edge or both than is given, and one just inside the true gap may be missed."]}, "run_times": {"this_property": ["Our DFT code, r²SCAN single point (10 atoms, 100 k-points): 7 s on 4 vCPUs (Intel Xeon Platinum 8488C).", "Our DFT code, HSE06 single point with band energies (10 atoms, 4×4×4 k-mesh, bands at 1 k-point): 16 s on 16 vCPUs (AMD EPYC).", "Our DFT code, r²SCAN single point with band energies (10 atoms, 196 k-points, bands at 4 k-points): 6 s on 4 vCPUs (Intel Xeon).", "Our DFT code, r²SCAN DFPT Γ-point phonons, permittivity and Born charges with their ground state (10 atoms, 100 k-points, further k-points of its own for the field's response): 15 s on 16 vCPUs (AMD EPYC).", "pydefect, finite-size charge corrections, 15 runs: 2 to 5 s each on 4 vCPUs (AMD EPYC), summing to 41 s.", "Its runs, timed or not, include those on the perfect crystal, and the semilocal search for the defect's structures."]}}